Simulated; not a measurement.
{"material": "amorphous In₀.₆Si₀.₄O₁.₇ on 4H-SiC", "family": "amorphous insulators on GaN and silicon carbide", "design": {"channel": "4H-SiC", "host": "In", "guest": "Si", "share": 0.4, "nitrogen": 0}, "what": "one periodic stack of amorphous In₀.₆Si₀.₄O₁.₇ and 4H-SiC(0001), with two interfaces", "formula": "In24C120H24O80Si136", "method": "Quenched from the melt with the learned potential PET-MAD, and partly relaxed in r²SCAN with the channel's inner planes held. The barriers use this stack's line-up, HSE06 edges for the channel, and dielectric-dependent PBE0 edges for the vibrating glass. The channel is two mirrored halves, whose backs are capped with hydrogen and face each other across a gap.", "check_against_measurements": {"summary": "Barriers for holes were compared with 18 photoemission values from three groups, mostly of simple oxides on GaN. A change of insulator within one group's values was 0.63 eV off, against 1.03 eV for predicting no change, but among the metal oxides alone it was hardly better than predicting no change. Barriers for electrons failed the same check (1.6 eV off, no better than no change), and oxynitrides, the interface's own dipole and the other properties are unchecked.", "properties": {"barrier for holes": {"bar": "missed, with an error in a change of 0.63 eV, where 0.5 was allowed and predicting no change gives 1.03", "least_change_taken_as_resolved": "0.65 eV"}}, "failed": {"barrier for electrons": "an error in a change of 1.63 eV, against a bar of 0.50 and 1.60 for predicting no change"}}, "known_limit": "Against 12 measured cases on GaN and SiC, ten of this method's conduction edges were within about 0.8 eV, as often high as low. MgO's was about 3 eV too low, and that of an oxide of Al and Ti 1.5 eV too high. So a change in the barrier for electrons between insulators was no better than predicting none.", "caveats": ["By our own rule, a cell is partly crystallised if its cations' strongest Bragg peak is over half a perfect crystal's. Glassy ones have 0.15 to 0.4 of it, and some lie between.", "The hybrid's gaps of these glasses can miss those of real films by about 2 eV either way. Silica's is 9.9 eV against a measured 8.9 (Afanas'ev and Stesmans, 2000), and MgO's barriers on GaN are 2.3 eV for holes and 0.1 for electrons, against a measured 1.2 and 2.8 (Supardan and colleagues, 2019)."], "quench_ps": 14.1, "partly_crystallised": false, "strongest_bragg_peak_of_the_cations": 0.18, "barriers_ev": {"electrons": -0.911, "holes": 2.353}, "r2scan_gap_at_one_k_point_ev": 1.35, "largest_force_left_ev_angstrom": 0.108, "structure_from_learned_potential": {"lattice_angstrom": [[9.228, 5.328, 0.0], [-9.228, 5.328, 0.0], [0.0, 0.0, 45.798]], "sites_fractional": [["Si", 0.0021, 0.504, 0.5976], ["Si", 0.1662, 0.8341, 0.5976], ["Si", 0.9997, 0.004, 0.6005], ["Si", 0.1671, 0.3369, 0.5995], ["Si", 0.3321, 0.6688, 0.5985], ["Si", 0.3304, 0.1697, 0.599], ["Si", 0.507, 0.5059, 0.5964], ["Si", 0.6691, 0.8375, 0.6003], ["Si", 0.4984, 0.005, 0.5994], ["Si", 0.6665, 0.3354, 0.5972], ["Si", 0.8283, 0.667, 0.5992], ["Si", 0.8342, 0.1708, 0.6003], ["C", 0.1673, 0.6694, 0.5835], ["C", 0.3312, 0.0026, 0.585], ["C", 0.1646, 0.1685, 0.5851], ["C", 0.3361, 0.5035, 0.5852], ["C", 0.5004, 0.8368, 0.5863], ["C", 0.4989, 0.3336, 0.5841], ["C", 0.6692, 0.6729, 0.5837], ["C", 0.8346, 0.0039, 0.5859], ["C", 0.6667, 0.1686, 0.5851], ["C", 0.8341, 0.5033, 0.5846], ["C", 0.998, 0.8347, 0.5863], ["C", 0.0006, 0.3366, 0.5851], ["Si", 0.1668, 0.667, 0.5429], ["Si", 0.3329, 0.0005, 0.5436], ["Si", 0.1657, 0.1667, 0.5439], ["Si", 0.3336, 0.5006, 0.5437], ["Si", 0.5003, 0.834, 0.5443], ["Si", 0.4994, 0.3328, 0.5432], ["Si", 0.6675, 0.6683, 0.5432], ["Si", 0.8338, 0.0009, 0.5443], ["Si", 0.6667, 0.1667, 0.5438], ["Si", 0.8336, 0.5008, 0.5434], ["Si", 0.9992, 0.8335, 0.5441], ["Si", 0.9999, 0.3334, 0.5439], ["C", 0.1667, 0.5, 0.5298], ["C", 0.3333, 0.8333, 0.5298], ["C", 0.1667, 1.0, 0.5298], ["C", 0.3333, 0.3333, 0.5298], ["C", 0.5, 0.6667, 0.5298], ["C", 0.5, 0.1667, 0.5298], ["C", 0.6667, 0.5, 0.5298], ["C", 0.8333, 0.8333, 0.5298], ["C", 0.6667, 1.0, 0.5298], ["C", 0.8333, 0.3333, 0.5298], ["C", 0.0, 0.6667, 0.5298], ["C", 0.0, 0.1667, 0.5298], ["Si", 0.1667, 0.5, 0.4884], ["Si", 0.3333, 0.8333, 0.4884], ["Si", 0.1667, 1.0, 0.4884], ["Si", 0.3333, 0.3333, 0.4884], ["Si", 0.5, 0.6667, 0.4884], ["Si", 0.5, 0.1667, 0.4884], ["Si", 0.6667, 0.5, 0.4884], ["Si", 0.8333, 0.8333, 0.4884], ["Si", 0.6667, 1.0, 0.4884], ["Si", 0.8333, 0.3333, 0.4884], ["Si", 0.0, 0.6667, 0.4884], ["Si", 0.0, 0.1667, 0.4884], ["C", 0.1667, 0.6667, 0.4747], ["C", 0.3333, 0.0, 0.4747], ["C", 0.1667, 0.1667, 0.4747], ["C", 0.3333, 0.5, 0.4747], ["C", 0.5, 0.8333, 0.4747], ["C", 0.5, 0.3333, 0.4747], ["C", 0.6667, 0.6667, 0.4747], ["C", 0.8333, 0.0, 0.4747], ["C", 0.6667, 0.1667, 0.4747], ["C", 0.8333, 0.5, 0.4747], ["C", 0.0, 0.8333, 0.4747], ["C", 0.0, 0.3333, 0.4747], ["Si", 0.1667, 0.6667, 0.4334], ["Si", 0.3333, 0.0, 0.4334], ["Si", 0.1667, 0.1667, 0.4334], ["Si", 0.3333, 0.5, 0.4334], ["Si", 0.5, 0.8333, 0.4334], ["Si", 0.5, 0.3333, 0.4334], ["Si", 0.6667, 0.6667, 0.4334], ["Si", 0.8333, 0.0, 0.4334], ["Si", 0.6667, 0.1667, 0.4334], ["Si", 0.8333, 0.5, 0.4334], ["Si", 0.0, 0.8333, 0.4334], ["Si", 0.0, 0.3333, 0.4334], ["C", 1.0, 0.5, 0.4198], ["C", 0.1667, 0.8333, 0.4198], ["C", 0.0, 0.0, 0.4198], ["C", 0.1667, 0.3333, 0.4198], ["C", 0.3333, 0.6667, 0.4198], ["C", 0.3333, 0.1667, 0.4198], ["C", 0.5, 0.5, 0.4198], ["C", 0.6667, 0.8333, 0.4198], ["C", 0.5, 1.0, 0.4198], ["C", 0.6667, 0.3333, 0.4198], ["C", 0.8333, 0.6667, 0.4198], ["C", 0.8333, 0.1667, 0.4198], ["Si", 1.0, 0.5, 0.3785], ["Si", 0.1667, 0.8333, 0.3785], ["Si", 0.0, 0.0, 0.3785], ["Si", 0.1667, 0.3333, 0.3785], ["Si", 0.3333, 0.6667, 0.3785], ["Si", 0.3333, 0.1667, 0.3785], ["Si", 0.5, 0.5, 0.3785], ["Si", 0.6667, 0.8333, 0.3785], ["Si", 0.5, 1.0, 0.3785], ["Si", 0.6667, 0.3333, 0.3785], ["Si", 0.8333, 0.6667, 0.3785], ["Si", 0.8333, 0.1667, 0.3785], ["C", 0.1667, 0.6667, 0.3647], ["C", 0.3333, 0.0, 0.3647], ["C", 0.1667, 0.1667, 0.3647], ["C", 0.3333, 0.5, 0.3647], ["C", 0.5, 0.8333, 0.3647], ["C", 0.5, 0.3333, 0.3647], ["C", 0.6667, 0.6667, 0.3647], ["C", 0.8333, 0.0, 0.3647], ["C", 0.6667, 0.1667, 0.3647], ["C", 0.8333, 0.5, 0.3647], ["C", 0.0, 0.8333, 0.3647], ["C", 0.0, 0.3333, 0.3647], ["H", 0.1667, 0.6667, 0.3413], ["H", 0.3333, 0.0, 0.3413], ["H", 0.1667, 0.1667, 0.3413], ["H", 0.3333, 0.5, 0.3413], ["H", 0.5, 0.8333, 0.3413], ["H", 0.5, 0.3333, 0.3413], ["H", 0.6667, 0.6667, 0.3413], ["H", 0.8333, 0.0, 0.3413], ["H", 0.6667, 0.1667, 0.3413], ["H", 0.8333, 0.5, 0.3413], ["H", 0.0, 0.8333, 0.3413], ["H", 0.0, 0.3333, 0.3413], ["Si", 0.9973, 0.4998, 0.0017], ["Si", 0.1669, 0.8362, 0.9993], ["Si", 0.9965, 0.9983, 0.999], ["Si", 0.1612, 0.3383, 0.0011], ["Si", 0.334, 0.6646, 0.0005], ["Si", 0.3355, 0.1783, 0.9982], ["Si", 0.5031, 0.5019, 0.0027], ["Si", 0.6676, 0.8355, 0.0012], ["Si", 0.5024, 0.0021, 0.9971], ["Si", 0.6639, 0.3323, 0.0008], ["Si", 0.8316, 0.6701, 0.9996], ["Si", 0.8342, 0.1682, 0.0003], ["C", 0.1679, 0.6696, 0.0133], ["C", 0.335, 0.0065, 0.0109], ["C", 0.1636, 0.1679, 0.0116], ["C", 0.3332, 0.4996, 0.0148], ["C", 0.4991, 0.8348, 0.0127], ["C", 0.4984, 0.3336, 0.015], ["C", 0.6676, 0.6694, 0.0148], ["C", 0.8347, 0.0013, 0.0141], ["C", 0.6652, 0.165, 0.0137], ["C", 0.8312, 0.5035, 0.0137], ["C", 0.0003, 0.8349, 0.0134], ["C", 0.9974, 0.3349, 0.0156], ["Si", 0.167, 0.6674, 0.0548], ["Si", 0.3343, 0.0019, 0.0538], ["Si", 0.1659, 0.1664, 0.0543], ["Si", 0.3331, 0.4999, 0.0555], ["Si", 0.4999, 0.8342, 0.0545], ["Si", 0.4993, 0.3325, 0.0555], ["Si", 0.6673, 0.6672, 0.0555], ["Si", 0.834, 0.0003, 0.055], ["Si", 0.666, 0.1658, 0.0546], ["Si", 0.8328, 0.5009, 0.0549], ["Si", 0.9999, 0.8334, 0.0548], ["Si", 0.9993, 0.3334, 0.0557], ["C", 0.1667, 0.5, 0.0686], ["C", 0.3333, 0.8333, 0.0686], ["C", 0.1667, 1.0, 0.0686], ["C", 0.3333, 0.3333, 0.0686], ["C", 0.5, 0.6667, 0.0686], ["C", 0.5, 0.1667, 0.0686], ["C", 0.6667, 0.5, 0.0686], ["C", 0.8333, 0.8333, 0.0686], ["C", 0.6667, 1.0, 0.0686], ["C", 0.8333, 0.3333, 0.0686], ["C", 0.0, 0.6667, 0.0686], ["C", 0.0, 0.1667, 0.0686], ["Si", 0.1667, 0.5, 0.11], ["Si", 0.3333, 0.8333, 0.11], ["Si", 0.1667, 1.0, 0.11], ["Si", 0.3333, 0.3333, 0.11], ["Si", 0.5, 0.6667, 0.11], ["Si", 0.5, 0.1667, 0.11], ["Si", 0.6667, 0.5, 0.11], ["Si", 0.8333, 0.8333, 0.11], ["Si", 0.6667, 1.0, 0.11], ["Si", 0.8333, 0.3333, 0.11], ["Si", 0.0, 0.6667, 0.11], ["Si", 0.0, 0.1667, 0.11], ["C", 0.1667, 0.6667, 0.1237], ["C", 0.3333, 0.0, 0.1237], ["C", 0.1667, 0.1667, 0.1237], ["C", 0.3333, 0.5, 0.1237], ["C", 0.5, 0.8333, 0.1237], ["C", 0.5, 0.3333, 0.1237], ["C", 0.6667, 0.6667, 0.1237], ["C", 0.8333, 0.0, 0.1237], ["C", 0.6667, 0.1667, 0.1237], ["C", 0.8333, 0.5, 0.1237], ["C", 0.0, 0.8333, 0.1237], ["C", 0.0, 0.3333, 0.1237], ["Si", 0.1667, 0.6667, 0.1649], ["Si", 0.3333, 0.0, 0.1649], ["Si", 0.1667, 0.1667, 0.1649], ["Si", 0.3333, 0.5, 0.1649], ["Si", 0.5, 0.8333, 0.1649], ["Si", 0.5, 0.3333, 0.1649], ["Si", 0.6667, 0.6667, 0.1649], ["Si", 0.8333, 0.0, 0.1649], ["Si", 0.6667, 0.1667, 0.1649], ["Si", 0.8333, 0.5, 0.1649], ["Si", 0.0, 0.8333, 0.1649], ["Si", 0.0, 0.3333, 0.1649], ["C", 1.0, 0.5, 0.1786], ["C", 0.1667, 0.8333, 0.1786], ["C", 0.0, 0.0, 0.1786], ["C", 0.1667, 0.3333, 0.1786], ["C", 0.3333, 0.6667, 0.1786], ["C", 0.3333, 0.1667, 0.1786], ["C", 0.5, 0.5, 0.1786], ["C", 0.6667, 0.8333, 0.1786], ["C", 0.5, 1.0, 0.1786], ["C", 0.6667, 0.3333, 0.1786], ["C", 0.8333, 0.6667, 0.1786], ["C", 0.8333, 0.1667, 0.1786], ["Si", 1.0, 0.5, 0.2199], ["Si", 0.1667, 0.8333, 0.2199], ["Si", 0.0, 0.0, 0.2199], ["Si", 0.1667, 0.3333, 0.2199], ["Si", 0.3333, 0.6667, 0.2199], ["Si", 0.3333, 0.1667, 0.2199], ["Si", 0.5, 0.5, 0.2199], ["Si", 0.6667, 0.8333, 0.2199], ["Si", 0.5, 1.0, 0.2199], ["Si", 0.6667, 0.3333, 0.2199], ["Si", 0.8333, 0.6667, 0.2199], ["Si", 0.8333, 0.1667, 0.2199], ["C", 0.1667, 0.6667, 0.2337], ["C", 0.3333, 0.0, 0.2337], ["C", 0.1667, 0.1667, 0.2337], ["C", 0.3333, 0.5, 0.2337], ["C", 0.5, 0.8333, 0.2337], ["C", 0.5, 0.3333, 0.2337], ["C", 0.6667, 0.6667, 0.2337], ["C", 0.8333, 0.0, 0.2337], ["C", 0.6667, 0.1667, 0.2337], ["C", 0.8333, 0.5, 0.2337], ["C", 0.0, 0.8333, 0.2337], ["C", 0.0, 0.3333, 0.2337], ["H", 0.1667, 0.6667, 0.257], ["H", 0.3333, 0.0, 0.257], ["H", 0.1667, 0.1667, 0.257], ["H", 0.3333, 0.5, 0.257], ["H", 0.5, 0.8333, 0.257], ["H", 0.5, 0.3333, 0.257], ["H", 0.6667, 0.6667, 0.257], ["H", 0.8333, 0.0, 0.257], ["H", 0.6667, 0.1667, 0.257], ["H", 0.8333, 0.5, 0.257], ["H", 0.0, 0.8333, 0.257], ["H", 0.0, 0.3333, 0.257], ["O", 0.9434, 0.0604, 0.7817], ["Si", 0.1655, 0.6686, 0.6483], ["Si", 0.564, 0.2623, 0.7849], ["Si", 0.1697, 0.2244, 0.8722], ["In", 0.7956, 0.038, 0.814], ["O", 0.488, 0.0229, 0.6341], ["O", 0.3414, 0.3424, 0.8668], ["O", 0.6466, 0.0302, 0.8492], ["O", 0.3014, 0.4308, 0.7948], ["O", 0.3785, 0.8501, 0.7929], ["O", 0.1737, 0.3456, 0.6345], ["In", 0.2918, 0.959, 0.7627], ["O", 0.8298, 0.6538, 0.8634], ["O", 0.8572, 0.4806, 0.9166], ["Si", 0.9302, 0.7091, 0.7652], ["In", 0.0503, 0.7134, 0.8619], ["In", 0.5168, 0.5368, 0.7721], ["O", 0.5531, 0.418, 0.6778], ["O", 0.9296, 0.3219, 0.7508], ["Si", 0.9891, 0.2698, 0.7228], ["O", 0.6548, 0.9453, 0.7755], ["O", 0.9568, 0.472, 0.86], ["O", 0.8016, 0.6488, 0.6352], ["O", 0.9792, 0.9734, 0.9617], ["O", 0.9901, 0.866, 0.6882], ["In", 0.513, 0.2497, 0.7086], ["O", 0.8175, 0.5042, 0.675], ["O", 0.331, 0.6424, 0.965], ["O", 0.0749, 0.7963, 0.9054], ["O", 0.9083, 0.0991, 0.7166], ["O", 0.4952, 0.8553, 0.9091], ["Si", 0.3005, 0.3663, 0.7165], ["O", 0.154, 0.6784, 0.6826], ["In", 0.8188, 0.8875, 0.668], ["O", 0.1858, 0.1314, 0.8986], ["O", 0.2251, 0.0768, 0.794], ["O", 0.3363, 0.2122, 0.9613], ["O", 0.1786, 0.554, 0.9188], ["O", 0.1668, 0.8173, 0.6343], ["O", 0.5268, 0.3632, 0.9172], ["In", 0.0437, 0.6433, 0.9349], ["O", 0.664, 0.1305, 0.9132], ["Si", 0.6833, 0.4905, 0.6527], ["In", 0.7427, 0.2802, 0.8394], ["In", 0.4215, 0.1998, 0.883], ["O", 0.0792, 0.8412, 0.7517], ["O", 0.0558, 0.2813, 0.878], ["O", 0.6857, 0.8365, 0.9658], ["O", 0.5928, 0.6596, 0.8107], ["Si", 0.4885, 0.013, 0.6696], ["O", 0.8313, 0.6952, 0.9632], ["O", 0.1554, 0.3591, 0.9659], ["Si", 0.431, 0.3733, 0.943], ["Si", 0.8269, 0.3938, 0.7492], ["O", 0.324, 0.0632, 0.8468], ["O", 0.6718, 0.8354, 0.6354], ["O", 0.6739, 0.3529, 0.6331], ["In", 0.806, 0.9264, 0.7444], ["O", 0.1224, 0.1401, 0.8403], ["O", 0.6207, 0.3294, 0.8647], ["O", 0.058, 0.8683, 0.8332], ["O", 0.5328, 0.5078, 0.6318], ["In", 0.1771, 0.0162, 0.6652], ["Si", 0.0449, 0.3878, 0.8525], ["In", 0.4127, 0.5072, 0.8348], ["Si", 0.4831, 0.8433, 0.7668], ["O", 0.992, 0.4898, 0.9666], ["O", 0.5095, 0.6598, 0.8708], ["O", 0.3629, 0.0409, 0.6861], ["O", 0.8156, 0.9116, 0.8455], ["O", 0.6511, 0.3246, 0.9662], ["O", 0.6901, 0.8147, 0.7056], ["O", 0.8352, 0.1766, 0.6353], ["In", 0.8061, 0.7335, 0.8242], ["O", 0.1551, 0.3158, 0.737], ["O", 0.0021, 0.9986, 0.6368], ["O", 0.4628, 0.8569, 0.676], ["O", 0.7917, 0.7305, 0.7576], ["O", 0.5148, 0.4976, 0.9673], ["O", 0.2137, 0.506, 0.8477], ["In", 0.7949, 0.2972, 0.9403], ["O", 0.7192, 0.346, 0.7231], ["O", 0.7426, 0.3562, 0.7801], ["O", 0.3844, 0.0376, 0.9149], ["O", 0.3405, 0.5072, 0.6962], ["In", 0.831, 0.3119, 0.6666], ["O", 0.4189, 0.8872, 0.7387], ["Si", 0.2457, 0.4977, 0.9444], ["O", 0.8427, 0.1688, 0.9656], ["In", 0.4634, 0.7303, 0.7071], ["O", 0.6291, 0.154, 0.6829], ["O", 0.1619, 0.8352, 0.9633], ["O", 0.0198, 0.5257, 0.6338], ["In", 0.6768, 0.8732, 0.8808], ["O", 0.524, 0.3764, 0.7978], ["In", 0.9732, 0.6702, 0.6998], ["Si", 0.1803, 0.0322, 0.8281], ["O", 0.9982, 0.3618, 0.6948], ["O", 0.2738, 0.7876, 0.8598], ["O", 0.3039, 0.6637, 0.6342], ["In", 0.3298, 0.6644, 0.8848], ["O", 0.9106, 0.6551, 0.7981], ["O", 0.7966, 0.8344, 0.9145], ["O", 0.2644, 0.2317, 0.6941], ["O", 0.5016, 0.9909, 0.9614], ["In", 0.3506, 0.3781, 0.6572], ["In", 0.7118, 0.5054, 0.8928], ["In", 0.1736, 0.9851, 0.9298], ["O", 0.4354, 0.3913, 0.7365], ["In", 0.1497, 0.2314, 0.7835], ["O", 0.5647, 0.1544, 0.8103], ["In", 0.4341, 0.9506, 0.834], ["Si", 0.5127, 0.0014, 0.9251], ["O", 0.9267, 0.5757, 0.7441], ["Si", 0.8175, 0.8336, 0.9485], ["O", 0.4674, 0.6911, 0.7539], ["O", 0.47, 0.167, 0.7563], ["O", 0.3233, 0.1754, 0.6347], ["O", 0.9304, 0.2703, 0.8275], ["O", 0.3377, 0.4379, 0.9268]]}, "structure_after_r2scan": {"lattice_angstrom": [[9.228, 5.328, 0.0], [-9.228, 5.328, 0.0], [0.0, 0.0, 45.798]], "sites_fractional": [["Si", 0.0005, 0.5025, 0.5966], ["Si", 0.1653, 0.8333, 0.5971], ["Si", 0.0003, 0.0037, 0.5992], ["Si", 0.1666, 0.3359, 0.5988], ["Si", 0.3306, 0.6681, 0.5989], ["Si", 0.3308, 0.169, 0.5982], ["Si", 0.5069, 0.505, 0.5965], ["Si", 0.6693, 0.8366, 0.6001], ["Si", 0.4989, 0.0038, 0.5999], ["Si", 0.6659, 0.3341, 0.5966], ["Si", 0.8276, 0.6643, 0.5992], ["Si", 0.8333, 0.1667, 0.5993], ["C", 0.1666, 0.6683, 0.5835], ["C", 0.332, 0.0015, 0.5852], ["C", 0.1654, 0.1685, 0.5844], ["C", 0.3363, 0.5039, 0.5855], ["C", 0.4995, 0.8356, 0.5867], ["C", 0.4992, 0.3337, 0.5839], ["C", 0.6687, 0.6715, 0.5839], ["C", 0.834, 0.0019, 0.5851], ["C", 0.6659, 0.167, 0.5851], ["C", 0.8332, 0.5016, 0.5842], ["C", 0.9972, 0.8329, 0.5861], ["C", 0.9993, 0.3349, 0.5849], ["Si", 0.1668, 0.6669, 0.5429], ["Si", 0.3331, 0.0003, 0.5437], ["Si", 0.166, 0.1668, 0.5436], ["Si", 0.3341, 0.5009, 0.5437], ["Si", 0.5, 0.8337, 0.5444], ["Si", 0.4994, 0.3329, 0.543], ["Si", 0.6674, 0.6681, 0.5433], ["Si", 0.8336, 0.0003, 0.5439], ["Si", 0.6664, 0.1663, 0.5437], ["Si", 0.8334, 0.5005, 0.5432], ["Si", 0.9988, 0.8329, 0.544], ["Si", 0.9996, 0.333, 0.5436], ["C", 0.1667, 0.5, 0.5298], ["C", 0.3333, 0.8333, 0.5298], ["C", 0.1667, 1.0, 0.5298], ["C", 0.3333, 0.3333, 0.5298], ["C", 0.5, 0.6667, 0.5298], ["C", 0.5, 0.1667, 0.5298], ["C", 0.6667, 0.5, 0.5298], ["C", 0.8333, 0.8333, 0.5298], ["C", 0.6667, 1.0, 0.5298], ["C", 0.8333, 0.3333, 0.5298], ["C", 0.0, 0.6667, 0.5298], ["C", 0.0, 0.1667, 0.5298], ["Si", 0.1667, 0.5, 0.4884], ["Si", 0.3333, 0.8333, 0.4884], ["Si", 0.1667, 1.0, 0.4884], ["Si", 0.3333, 0.3333, 0.4884], ["Si", 0.5, 0.6667, 0.4884], ["Si", 0.5, 0.1667, 0.4884], ["Si", 0.6667, 0.5, 0.4884], ["Si", 0.8333, 0.8333, 0.4884], ["Si", 0.6667, 1.0, 0.4884], ["Si", 0.8333, 0.3333, 0.4884], ["Si", 0.0, 0.6667, 0.4884], ["Si", 0.0, 0.1667, 0.4884], ["C", 0.1667, 0.6667, 0.4747], ["C", 0.3333, 0.0, 0.4747], ["C", 0.1667, 0.1667, 0.4747], ["C", 0.3333, 0.5, 0.4747], ["C", 0.5, 0.8333, 0.4747], ["C", 0.5, 0.3333, 0.4747], ["C", 0.6667, 0.6667, 0.4747], ["C", 0.8333, 0.0, 0.4747], ["C", 0.6667, 0.1667, 0.4747], ["C", 0.8333, 0.5, 0.4747], ["C", 0.0, 0.8333, 0.4747], ["C", 0.0, 0.3333, 0.4747], ["Si", 0.1667, 0.6667, 0.4334], ["Si", 0.3333, 0.0, 0.4334], ["Si", 0.1667, 0.1667, 0.4334], ["Si", 0.3333, 0.5, 0.4334], ["Si", 0.5, 0.8333, 0.4334], ["Si", 0.5, 0.3333, 0.4334], ["Si", 0.6667, 0.6667, 0.4334], ["Si", 0.8333, 0.0, 0.4334], ["Si", 0.6667, 0.1667, 0.4334], ["Si", 0.8333, 0.5, 0.4334], ["Si", 0.0, 0.8333, 0.4334], ["Si", 0.0, 0.3333, 0.4334], ["C", 1.0, 0.5, 0.4198], ["C", 0.1667, 0.8333, 0.4198], ["C", 0.0, 0.0, 0.4198], ["C", 0.1667, 0.3333, 0.4198], ["C", 0.3333, 0.6667, 0.4198], ["C", 0.3333, 0.1667, 0.4198], ["C", 0.5, 0.5, 0.4198], ["C", 0.6667, 0.8333, 0.4198], ["C", 0.5, 1.0, 0.4198], ["C", 0.6667, 0.3333, 0.4198], ["C", 0.8333, 0.6667, 0.4198], ["C", 0.8333, 0.1667, 0.4198], ["Si", 1.0, 0.5, 0.3785], ["Si", 0.1667, 0.8333, 0.3785], ["Si", 0.0, 0.0, 0.3785], ["Si", 0.1667, 0.3333, 0.3785], ["Si", 0.3333, 0.6667, 0.3785], ["Si", 0.3333, 0.1667, 0.3785], ["Si", 0.5, 0.5, 0.3785], ["Si", 0.6667, 0.8333, 0.3785], ["Si", 0.5, 1.0, 0.3785], ["Si", 0.6667, 0.3333, 0.3785], ["Si", 0.8333, 0.6667, 0.3785], ["Si", 0.8333, 0.1667, 0.3785], ["C", 0.1667, 0.6667, 0.3647], ["C", 0.3333, 0.0, 0.3647], ["C", 0.1667, 0.1667, 0.3647], ["C", 0.3333, 0.5, 0.3647], ["C", 0.5, 0.8333, 0.3647], ["C", 0.5, 0.3333, 0.3647], ["C", 0.6667, 0.6667, 0.3647], ["C", 0.8333, 0.0, 0.3647], ["C", 0.6667, 0.1667, 0.3647], ["C", 0.8333, 0.5, 0.3647], ["C", 0.0, 0.8333, 0.3647], ["C", 0.0, 0.3333, 0.3647], ["H", 0.1667, 0.6667, 0.3413], ["H", 0.3333, 0.0, 0.3413], ["H", 0.1667, 0.1667, 0.3413], ["H", 0.3333, 0.5, 0.3413], ["H", 0.5, 0.8333, 0.3413], ["H", 0.5, 0.3333, 0.3413], ["H", 0.6667, 0.6667, 0.3413], ["H", 0.8333, 0.0, 0.3413], ["H", 0.6667, 0.1667, 0.3413], ["H", 0.8333, 0.5, 0.3413], ["H", 0.0, 0.8333, 0.3413], ["H", 0.0, 0.3333, 0.3413], ["Si", 0.9971, 0.495, 0.0017], ["Si", 0.1663, 0.8312, 0.9994], ["Si", 0.9969, 0.995, 0.9991], ["Si", 0.1617, 0.3334, 0.0013], ["Si", 0.3332, 0.6598, 0.0002], ["Si", 0.3355, 0.1735, 0.9983], ["Si", 0.5029, 0.4979, 0.0021], ["Si", 0.668, 0.8318, 0.0007], ["Si", 0.5026, 0.9971, 0.9974], ["Si", 0.6639, 0.3291, 0.0003], ["Si", 0.8321, 0.6663, 0.9997], ["Si", 0.8345, 0.1639, 0.0003], ["C", 0.1677, 0.6654, 0.0132], ["C", 0.335, 0.0023, 0.0106], ["C", 0.1642, 0.1642, 0.0117], ["C", 0.3337, 0.4961, 0.0146], ["C", 0.4991, 0.8303, 0.0124], ["C", 0.4988, 0.3305, 0.0146], ["C", 0.6671, 0.6657, 0.0144], ["C", 0.8343, 0.9974, 0.014], ["C", 0.6655, 0.1622, 0.0134], ["C", 0.8314, 0.4998, 0.0135], ["C", 0.0007, 0.8318, 0.0134], ["C", 0.9979, 0.3309, 0.0155], ["Si", 0.1669, 0.6666, 0.0548], ["Si", 0.3342, 0.0012, 0.0538], ["Si", 0.1659, 0.1657, 0.0544], ["Si", 0.3333, 0.4994, 0.0554], ["Si", 0.5, 0.8331, 0.0545], ["Si", 0.4993, 0.332, 0.0553], ["Si", 0.667, 0.6665, 0.0553], ["Si", 0.8338, 0.9997, 0.055], ["Si", 0.6661, 0.1654, 0.0545], ["Si", 0.8327, 0.5003, 0.0549], ["Si", 0.9998, 0.8329, 0.0548], ["Si", 0.9993, 0.3327, 0.0557], ["C", 0.1667, 0.5, 0.0686], ["C", 0.3333, 0.8333, 0.0686], ["C", 0.1667, 1.0, 0.0686], ["C", 0.3333, 0.3333, 0.0686], ["C", 0.5, 0.6667, 0.0686], ["C", 0.5, 0.1667, 0.0686], ["C", 0.6667, 0.5, 0.0686], ["C", 0.8333, 0.8333, 0.0686], ["C", 0.6667, 1.0, 0.0686], ["C", 0.8333, 0.3333, 0.0686], ["C", 0.0, 0.6667, 0.0686], ["C", 0.0, 0.1667, 0.0686], ["Si", 0.1667, 0.5, 0.11], ["Si", 0.3333, 0.8333, 0.11], ["Si", 0.1667, 1.0, 0.11], ["Si", 0.3333, 0.3333, 0.11], ["Si", 0.5, 0.6667, 0.11], ["Si", 0.5, 0.1667, 0.11], ["Si", 0.6667, 0.5, 0.11], ["Si", 0.8333, 0.8333, 0.11], ["Si", 0.6667, 1.0, 0.11], ["Si", 0.8333, 0.3333, 0.11], ["Si", 0.0, 0.6667, 0.11], ["Si", 0.0, 0.1667, 0.11], ["C", 0.1667, 0.6667, 0.1237], ["C", 0.3333, 0.0, 0.1237], ["C", 0.1667, 0.1667, 0.1237], ["C", 0.3333, 0.5, 0.1237], ["C", 0.5, 0.8333, 0.1237], ["C", 0.5, 0.3333, 0.1237], ["C", 0.6667, 0.6667, 0.1237], ["C", 0.8333, 0.0, 0.1237], ["C", 0.6667, 0.1667, 0.1237], ["C", 0.8333, 0.5, 0.1237], ["C", 0.0, 0.8333, 0.1237], ["C", 0.0, 0.3333, 0.1237], ["Si", 0.1667, 0.6667, 0.1649], ["Si", 0.3333, 0.0, 0.1649], ["Si", 0.1667, 0.1667, 0.1649], ["Si", 0.3333, 0.5, 0.1649], ["Si", 0.5, 0.8333, 0.1649], ["Si", 0.5, 0.3333, 0.1649], ["Si", 0.6667, 0.6667, 0.1649], ["Si", 0.8333, 0.0, 0.1649], ["Si", 0.6667, 0.1667, 0.1649], ["Si", 0.8333, 0.5, 0.1649], ["Si", 0.0, 0.8333, 0.1649], ["Si", 0.0, 0.3333, 0.1649], ["C", 1.0, 0.5, 0.1786], ["C", 0.1667, 0.8333, 0.1786], ["C", 0.0, 0.0, 0.1786], ["C", 0.1667, 0.3333, 0.1786], ["C", 0.3333, 0.6667, 0.1786], ["C", 0.3333, 0.1667, 0.1786], ["C", 0.5, 0.5, 0.1786], ["C", 0.6667, 0.8333, 0.1786], ["C", 0.5, 1.0, 0.1786], ["C", 0.6667, 0.3333, 0.1786], ["C", 0.8333, 0.6667, 0.1786], ["C", 0.8333, 0.1667, 0.1786], ["Si", 1.0, 0.5, 0.2199], ["Si", 0.1667, 0.8333, 0.2199], ["Si", 0.0, 0.0, 0.2199], ["Si", 0.1667, 0.3333, 0.2199], ["Si", 0.3333, 0.6667, 0.2199], ["Si", 0.3333, 0.1667, 0.2199], ["Si", 0.5, 0.5, 0.2199], ["Si", 0.6667, 0.8333, 0.2199], ["Si", 0.5, 1.0, 0.2199], ["Si", 0.6667, 0.3333, 0.2199], ["Si", 0.8333, 0.6667, 0.2199], ["Si", 0.8333, 0.1667, 0.2199], ["C", 0.1667, 0.6667, 0.2337], ["C", 0.3333, 0.0, 0.2337], ["C", 0.1667, 0.1667, 0.2337], ["C", 0.3333, 0.5, 0.2337], ["C", 0.5, 0.8333, 0.2337], ["C", 0.5, 0.3333, 0.2337], ["C", 0.6667, 0.6667, 0.2337], ["C", 0.8333, 0.0, 0.2337], ["C", 0.6667, 0.1667, 0.2337], ["C", 0.8333, 0.5, 0.2337], ["C", 0.0, 0.8333, 0.2337], ["C", 0.0, 0.3333, 0.2337], ["H", 0.1667, 0.6667, 0.257], ["H", 0.3333, 0.0, 0.257], ["H", 0.1667, 0.1667, 0.257], ["H", 0.3333, 0.5, 0.257], ["H", 0.5, 0.8333, 0.257], ["H", 0.5, 0.3333, 0.257], ["H", 0.6667, 0.6667, 0.257], ["H", 0.8333, 0.0, 0.257], ["H", 0.6667, 0.1667, 0.257], ["H", 0.8333, 0.5, 0.257], ["H", 0.0, 0.8333, 0.257], ["H", 0.0, 0.3333, 0.257], ["O", 0.9886, 0.0378, 0.773], ["Si", 0.1575, 0.667, 0.6483], ["Si", 0.5841, 0.2147, 0.7859], ["Si", 0.1787, 0.1907, 0.8692], ["In", 0.8548, 0.0268, 0.8075], ["O", 0.4929, 0.0191, 0.6352], ["O", 0.3487, 0.311, 0.8636], ["O", 0.6515, 0.0033, 0.8559], ["O", 0.3124, 0.3906, 0.7932], ["O", 0.4279, 0.8028, 0.7955], ["O", 0.1711, 0.3459, 0.6338], ["In", 0.339, 0.9145, 0.7644], ["O", 0.8377, 0.6268, 0.8627], ["O", 0.8614, 0.466, 0.9149], ["Si", 0.9695, 0.6819, 0.7603], ["In", 0.0558, 0.6765, 0.8635], ["In", 0.5227, 0.4722, 0.7711], ["O", 0.5394, 0.4007, 0.6777], ["O", 0.8496, 0.2555, 0.7369], ["Si", 0.965, 0.2451, 0.7152], ["O", 0.7024, 0.9027, 0.7738], ["O", 0.9606, 0.4328, 0.8585], ["O", 0.8005, 0.6377, 0.6351], ["O", 0.981, 0.9685, 0.9617], ["O", 0.9956, 0.8851, 0.6868], ["In", 0.5229, 0.2444, 0.7093], ["O", 0.7995, 0.4914, 0.6772], ["O", 0.3277, 0.6332, 0.9645], ["O", 0.0818, 0.7799, 0.9045], ["O", 0.8995, 0.0755, 0.7064], ["O", 0.503, 0.8361, 0.9106], ["Si", 0.2655, 0.3332, 0.7152], ["O", 0.1338, 0.6763, 0.6822], ["In", 0.832, 0.93, 0.6666], ["O", 0.1959, 0.1077, 0.8972], ["O", 0.2506, 0.0296, 0.794], ["O", 0.3369, 0.2038, 0.9608], ["O", 0.1763, 0.5367, 0.9184], ["O", 0.1639, 0.8165, 0.6339], ["O", 0.5226, 0.3476, 0.916], ["In", 0.0421, 0.6304, 0.9353], ["O", 0.6637, 0.1185, 0.9135], ["Si", 0.6731, 0.4835, 0.6527], ["In", 0.746, 0.2291, 0.8441], ["In", 0.4297, 0.1717, 0.8828], ["O", 0.133, 0.8036, 0.7538], ["O", 0.0629, 0.2449, 0.8743], ["O", 0.6882, 0.831, 0.9651], ["O", 0.6003, 0.6071, 0.809], ["Si", 0.4973, 0.0139, 0.6708], ["O", 0.8334, 0.6892, 0.963], ["O", 0.157, 0.3479, 0.9657], ["Si", 0.4325, 0.3632, 0.9426], ["Si", 0.814, 0.3757, 0.7499], ["O", 0.3365, 0.0234, 0.8476], ["O", 0.6761, 0.8359, 0.6352], ["O", 0.6721, 0.3488, 0.6328], ["In", 0.8457, 0.9047, 0.7366], ["O", 0.1319, 0.0945, 0.8386], ["O", 0.627, 0.3026, 0.8641], ["O", 0.0705, 0.8232, 0.8314], ["O", 0.5321, 0.5043, 0.6324], ["In", 0.1816, 0.0177, 0.6638], ["Si", 0.0546, 0.356, 0.8498], ["In", 0.4158, 0.4828, 0.8334], ["Si", 0.5279, 0.792, 0.7689], ["O", 0.9906, 0.4791, 0.9665], ["O", 0.5216, 0.644, 0.869], ["O", 0.3711, 0.0446, 0.6862], ["O", 0.8194, 0.8874, 0.8411], ["O", 0.6516, 0.3221, 0.9656], ["O", 0.7024, 0.7928, 0.7016], ["O", 0.8308, 0.1636, 0.6347], ["In", 0.8133, 0.7054, 0.8238], ["O", 0.1191, 0.2954, 0.7337], ["O", 0.0072, 0.0052, 0.6351], ["O", 0.4752, 0.8611, 0.6795], ["O", 0.8755, 0.7219, 0.7373], ["O", 0.5139, 0.4904, 0.9665], ["O", 0.221, 0.4779, 0.8454], ["In", 0.793, 0.2867, 0.9409], ["O", 0.6808, 0.3926, 0.7369], ["O", 0.7625, 0.3173, 0.7831], ["O", 0.3852, 0.0121, 0.9148], ["O", 0.345, 0.4907, 0.699], ["In", 0.8358, 0.32, 0.6616], ["O", 0.4605, 0.8392, 0.7415], ["Si", 0.2454, 0.4859, 0.9446], ["O", 0.8434, 0.1605, 0.9655], ["In", 0.483, 0.7152, 0.7062], ["O", 0.6399, 0.1611, 0.6839], ["O", 0.1602, 0.8243, 0.9633], ["O", 0.0131, 0.5226, 0.6333], ["In", 0.691, 0.858, 0.8801], ["O", 0.5191, 0.3125, 0.7966], ["In", 0.9511, 0.6797, 0.6966], ["Si", 0.1956, 0.9887, 0.8277], ["O", 0.0004, 0.3497, 0.6882], ["O", 0.2778, 0.7473, 0.8602], ["O", 0.2981, 0.6633, 0.6348], ["In", 0.3443, 0.6401, 0.8873], ["O", 0.8897, 0.6382, 0.7908], ["O", 0.8074, 0.8277, 0.9142], ["O", 0.2263, 0.2146, 0.6894], ["O", 0.5046, 0.9811, 0.9618], ["In", 0.3438, 0.3715, 0.6565], ["In", 0.7085, 0.4812, 0.8917], ["In", 0.178, 0.9687, 0.9299], ["O", 0.3665, 0.303, 0.7387], ["In", 0.2057, 0.1904, 0.7764], ["O", 0.582, 0.1055, 0.8112], ["In", 0.4484, 0.9082, 0.8361], ["Si", 0.5171, 0.9827, 0.9258], ["O", 0.9588, 0.5337, 0.7462], ["Si", 0.8219, 0.8287, 0.9487], ["O", 0.5118, 0.6455, 0.7534], ["O", 0.5017, 0.1228, 0.7561], ["O", 0.3265, 0.1755, 0.6339], ["O", 0.9381, 0.2375, 0.825], ["O", 0.3399, 0.4301, 0.9261]]}, "definitions": "The barrier for holes is the channel's valence edge less the insulator's, and that for electrons is the insulator's conduction edge less the channel's. By our own rule, the glass's valence edge passes over one filled level for every 20 anions, which in oxides usually puts it 0.2 to 0.7 eV under the highest, and with nitrogen can put it further. Its conduction edge passes over up to as many empty levels that are spread over fewer than ten atoms.", "run_times": ["r²SCAN and HSE06 on the channel's crystal (8 atoms): 8 s on 16 vCPUs (Intel Xeon).", "melt, quench and vibrations of the glass with PET-MAD, 6 runs (116 atoms): 1,939 to 2,180 s each on 4 vCPUs (AMD EPYC).", "r²SCAN relaxation of the glass in the DFT code, 6 runs (116 atoms): 152 to 757 s each on 16 vCPUs (AMD EPYC, Intel Xeon).", "levels of the glass in the DFT code, once with HSE06 and twice with dielectric-dependent PBE0, 6 runs (116 atoms): 244 to 493 s each on 16 vCPUs (AMD EPYC, Intel Xeon).", "melt and quench of the insulator on the channel with PET-MAD, 10 runs (288 atoms): 584 to 1,911 s each on 16 vCPUs (AMD EPYC, Intel Xeon).", "r²SCAN relaxation of the stack in the DFT code, 10 runs (384 atoms): 197 to 562 s each on 16 vCPUs (AMD EPYC, Intel Xeon)."]}